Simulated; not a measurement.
{"formula": "Gd3CuSiS7", "space_group": "P6_3", "property": "orbital make-up of the electronic states", "method": {"name": "r²SCAN, with Löwdin's projections of the states", "program": "our DFT code", "known_error": "In our tests on 61 crystals, our DFT code and VASP agreed within 0.05 eV on a centre and 1 point on a share nine times in ten, but another choice of orbitals often changes a share by 10 to 60% of itself, and typically moves a centre by 0.1 eV, or by 0.3 for an early metal's d and 0.7 for a metal's p."}, "notes": ["Our DFT code projects the states on free atoms' orbitals, made orthogonal by Löwdin's method, and our own script averages over energy, so counts and shares are approximate.", "A shell's centre is the mean energy of the middle 80% of its filled states, over all its element's atoms, and its marks are the means around their 10% and 90% points. Its count includes its share of the bonds, so a formally empty shell has one too.", "r²SCAN puts Gd's filled 4f states about 3 eV too high, and its empty ones too low.", "Energies are from the valence-band top, and states are counted down to −12 eV, or −17 for Gd 5d, Si 3p and S 3p. A shell may have gaps between its marks, so its centre is a mean and needn't be a level. Weight in a distant band can pull a mark far out, and the centre too.", "The shares of the highest filled and the lowest empty state are means over any states that are degenerate with them. Those within 0.3 eV can differ, since a flatter band nearby can outweigh that state.", "The rest of the states lies in shells that aren't named, such as most elements' outer s, or in no orbital, as between the atoms. Most metals' empty p shells aren't projected on, so their neighbours' counts and shares take in part of that weight.", "The d shell of Gd is wide enough to take in part of the neighbours' states, so its weight in the filled states can be too high.", "These states are calculated without spin–orbit coupling, which would split Gd 4f.", "The remaining notes are on the crystal's structure and ground state.", "The gap in r²SCAN is typically 20 to 30% too narrow, by our tests.", "r²SCAN can choose the wrong magnetic order, or give one to a crystal that really has none."], "caution": "The crystal's structure or ground state is in some doubt; see the notes after the results.", "values": {"filled_shells": {"Gd 5d": {"electrons_per_atom": 1.8, "centre_eV": null, "lower_mark_eV": null, "upper_mark_eV": -1.0}, "Gd 4f": {"electrons_per_atom": 7.1, "centre_eV": -4.78, "lower_mark_eV": -4.8, "upper_mark_eV": -4.6}, "Cu 3d": {"electrons_per_atom": 9.7, "centre_eV": -1.76, "lower_mark_eV": -3.4, "upper_mark_eV": -0.4}, "Si 3p": {"electrons_per_atom": 2.2, "centre_eV": null, "lower_mark_eV": null, "upper_mark_eV": -3.0}, "S 3p": {"electrons_per_atom": 4.7, "centre_eV": -2.73, "lower_mark_eV": -5.0, "upper_mark_eV": -0.9}}, "shares_within_0.3_eV_of_the_valence_band_top_percent": {"S 3p": 57, "Cu 3d": 31, "Gd 5d": 6, "Gd 4f": 2, "the rest": 3}, "shares_within_0.3_eV_of_the_conduction_band_bottom_percent": {"Gd 4f": 60, "Gd 5d": 31, "S 3p": 2, "Si 3p": 1, "the rest": 6}, "shares_of_the_highest_filled_state_percent": {"S 3p": 63, "Cu 3d": 27, "Gd 5d": 5, "Gd 4f": 2, "the rest": 3}, "shares_of_the_lowest_empty_state_percent": {"Gd 5d": 70, "Gd 4f": 14, "S 3p": 3, "Si 3p": 2, "the rest": 11}, "other_spins_edge_below_the_valence_band_top_eV": 0.04, "other_spins_edge_above_the_conduction_band_bottom_eV": 0.07, "top_and_bottom_have_opposite_spins": false}, "structure": {"cell": {"a": 9.976, "c": 5.72}, "sites": [["Gd", "6c", 0.1271, 0.3571, 0], ["Cu", "2a", 0, 0, 0.4634], ["Si", "2b", "1/3", "2/3", 0.5888], ["S", "2b", "1/3", "2/3", 0.2217], ["S", "6c", 0.0911, 0.2544, 0.4771], ["S", "6c", 0.1088, 0.5851, 0.7349]], "relaxed_in": "r²SCAN", "starting_structure": "a calculated one from the Materials Project"}, "ground_state": {"method": "r²SCAN", "program": "our DFT code", "energy_above_hull_meV_per_atom": 0, "magnetic_order": "ferrimagnetic", "kind_of_order_is_decided_in_this_method": false}, "notes_on_the_results": {"notes": ["Part of Gd 5d lies far down, among the s bands, which pull its lower mark down to −12.2 eV, and can pull its centre too, which comes out at −3.80 eV, so neither is given as a value.", "Part of Si 3p lies far down, among the s bands, which pull its lower mark down to −12.9 eV, and can pull its centre too, which comes out at −7.30 eV, so neither is given as a value.", "The remaining notes are on the crystal's structure and ground state.", "The magnetic order is undecided, since the lowest states are too close to rank with confidence.", "The gap depends on the order: in r²SCAN and on the same k-points, another state, with opposed spins and no net moment, has a gap that is 0.05 eV wider."]}, "run_times": {"this_property": ["Our DFT code, r²SCAN single point with density of states (24 atoms, 45 k-points, 490-point k-mesh for the density of states, spin-polarised): 6.7 min on 16 vCPUs (AMD EPYC)."]}}